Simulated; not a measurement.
{"formula": "Ti4AgAu", "space_group": "P4/mmm", "property": "optical response and colour of a metal", "method": {"name": "r²SCAN", "program": "dft", "known_error": "In our tests on 21 metals, its reflectance near 633 nm missed the measured one by 4 percentage points in the median, but by 19 to 28 in copper, TiN and AuAl₂, and in an earlier test by 38 in VN."}, "notes": ["The spectrum is that of independent particles, without local fields or spin–orbit coupling. The free electrons' damping isn't calculated, but taken as 0.1 eV. The transitions between bands are smeared by 0.1 eV, and their lifetimes, which would smooth peaks and dips, are left out.", "A reflectance is a flat surface's at normal incidence, and the colour is that of its mirror reflection in daylight. They and ε are means over polarisations. The film is free-standing and has that mean ε, and the sunlight is AM1.5G. The sphere is far smaller than the wavelength, and a value for a range is a mean over photon energy. The dip is the lowest clear local minimum from 390 to 750 nm, and its place is only rough.", "The lowest plasmon is taken as the first energy at which ε₁ rises through zero with an ε₂ under 2, or under 5 if that zero is sharp. The strongest peak of energy loss can lie far higher. Over 8 eV ε₁ often grazes zero, so the plasmon can be many eV wide, and another zero could have counted. Its energy hasn't been tested against measurement."], "values": {"unscreened_plasma_energy_of_free_electrons_eV": 3.67, "polarisation_of_plasmon_and_onset": "none, as they are those of the mean ε", "lowest_plasmon_eV": 12.25, "interband_onset_eV": null, "reflectance_percent": {"450 nm": 59, "550 nm": 60, "633 nm": 59, "650 nm": 59}, "permittivity_at_633_nm": {"ε1": -1.3, "ε2": 27}, "dip_in_reflectance": {"wavelength_nm": 570, "reflectance_percent": 58}, "interband_ε2": {"0.5 eV": 36, "0.75 eV": 42, "1 eV": 33, "1.25 eV": 28, "1.5 eV": 39, "2 eV": 26, "3 eV": 12, "5 eV": 6.4}, "plasmonic_quality_−ε1/ε2_at_633_nm": 0.05, "colour_CIELAB": {"L*": 82, "a*": -3, "b*": 1, "C*": 3}, "sunlight_absorbed_by_an_opaque_piece_percent": 40, "daylight_through_a_10_nm_film_percent": 16, "width_of_hyperbolic_range_eV": 0.0, "absorption_of_a_small_sphere_in_water_um2_per_um3": {"400 to 700 nm": 14, "700 to 1350 nm": 3.9}, "mean_interband_ε2_from_800_to_2500_nm": 36}, "structure": {"cell": {"a": 2.979, "c": 11.514}, "sites": [["Ti", "2g", 0, 0, 0.3332], ["Ti", "2h", 0.5, 0.5, 0.1726], ["Ag", "1a", 0, 0, 0], ["Au", "1d", 0.5, 0.5, 0.5]], "relaxed_in": "r²SCAN", "starting_structure": "a calculated one from the Open Quantum Materials Database"}, "ground_state": {"method": "r²SCAN", "program": "dft", "energy_above_hull_meV_per_atom": 72, "magnetic_order": "none"}, "notes_on_the_results": {"notes": ["The mean ε₁ first rises through zero at 0.50 eV, but with an ε₂ of 46 that is too damped to count as a plasmon. The lowest zero that is sharp, or has little loss, is the plasmon at 12.25 eV.", "Up to 8 eV, the mean ε₂ of the transitions between bands has local peaks of 46 at 0.7 eV, 39 at 1.6 eV and 8.9 at 5.4 eV. It is already over 1 at 0.3 eV, the lowest energy that is looked at, so no onset is given. A clear window, in which it stays under 1 just above the plasmon, is looked for only where the plasmon lies under 5 eV.", "At 633 nm, by axis, ε is −3.6 + 29i across c and 3.2 + 22i along c. Depending on the polarisation, it reflects 62% across c and 53% along c, a contrast of 9 points.", "Between 0.5 and 5 eV, a small sphere of it in water absorbs with its most prominent peak at 4.52 eV, where its cross-section for each volume is 74 μm² per μm³ and ε is −3.2 + 6.0i for the polarisation that absorbs most. The sphere's plasmon needs ε₁ near −3.5 and a small ε₂.", "From 5.30 eV to 6.09 eV, ε₁ is negative for one polarisation and positive for another, and that is the widest of several such stretches. But to count as hyperbolic it has to be larger in size than ε₂ in both, and no such range is 0.05 eV wide. Within that stretch it comes nearest at 5.52 eV, where ε is −2.4 + 8.6i across c and 2.1 + 6.5i along c."]}, "run_times": {"this_property": ["r²SCAN single point with independent-particle optics (6 atoms, 600 k-points, 300-point k-mesh for the optics, 95 bands, k·p interpolation between the k-points): 63 s on 4 vCPUs (AMD EPYC)."]}}